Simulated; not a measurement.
{"formula": "Li3Cr2PaTe6", "space_group": "C2/m", "property": "magnetic ground state among collinear orders", "method": {"name": "r²SCAN+rVV10", "program": "dft", "known_error": "On compounds of Ce, Yb and the actinides in our tests, it told rightly whether a magnet has a net moment or is an antiferromagnet in 29 of 41, and gave moments to 30 of 43 that have no magnetic order. Its competing phases and elements may have used any of our builds. Put on one zero, their energies agreed within 0.13 meV per atom in nine of ten, but about one magnetic run in fifty ended in another state."}, "notes": ["The moments are spins alone, and a site's is that within a sphere whose radius is about 0.4 of its atom's shortest bond.", "A label such as Te1 counts that element's sites, in the structure's order.", "The values with spin–orbit coupling rest on a further run, with no atom moved and the spins started along c. All the others leave it out.", "The polarisation is averaged over about 0.1 eV.", "Few compounds of Pa have been made, so a missing competing phase is likelier than usual.", "A partly filled 5f shell has several states in r²SCAN, and a calculation can end in one that is up to 0.1 eV per atom above the lowest, with another gap and another ranking of the magnetic orders. In our tests, r²SCAN's volumes for metals with moments on uranium, plutonium or americium ran from 6% too small to 15% too large.", "r²SCAN+rVV10 can give a metal moments that are too large, or that the real one lacks, and can choose the wrong order.", "r²SCAN puts the magnetic metals Cr, Fe and Co too low in energy beside many of their compounds, so this crystal's energy above the hull may be too high."], "caution": "Some of these results are doubtful; see the notes after them.", "values": {"magnetic_order": "ferromagnetic", "kind_of_order_is_decided_in_this_method": false, "net_moment_μB_per_formula_unit": 8.0, "magnetisation_T": 0.31, "site_moments_μB": {"Cr": 3.63, "Pa": 0.81, "Te1": -0.1, "Te2": -0.1}, "spin_polarisation_at_fermi_level_percent": 100, "whole_band_gap_of_the_insulating_spin_eV": 1.74, "with_spin_orbit": {"sizes_of_spin_moments_μB": {"Cr": 3.65, "Pa": 0.68}, "net_spin_moment_μB_per_formula_unit": 7.96}, "without_it_on_the_same_k_points": {"sizes_of_spin_moments_μB": {"Cr": 3.63, "Pa": 0.81}, "net_spin_moment_μB_per_formula_unit": 8.0}, "list_of_orders": [{"order": "parallel spins", "energy_meV_per_magnetic_atom": 0}, {"order": "spins opposed in none of the Cr–Pa pairs at 4.10 Å, none of the Cr–Cr pairs at 4.11 Å, half at 7.31 Å and half of the Pa–Pa pairs at 7.31 Å", "energy_meV_per_magnetic_atom": 3.3}, {"order": "spins opposed in none of the Cr–Pa pairs at 4.10 Å, none of the Cr–Cr pairs at 4.11 Å, all at 7.31 Å and all of the Pa–Pa pairs at 7.31 Å", "energy_meV_per_magnetic_atom": 6.5}, {"order": "spins opposed in all of the Cr–Pa pairs at 4.10 Å, all of the Cr–Cr pairs at 4.11 Å, half at 7.31 Å and none of the Pa–Pa pairs at 7.31 Å (0.6 μB on Pa)", "energy_meV_per_magnetic_atom": 43}]}, "structure": {"cell": {"a": 7.132, "b": 12.335, "c": 7.309, "beta": 108.87}, "sites": [["Li", "2a", 0, 0, 0], ["Li", "4g", 0, 0.3395, 0], ["Cr", "4h", 0, 0.1674, 0.5], ["Pa", "2d", 0, 0.5, 0.5], ["Te", "4i", 0.2276, 0, 0.7413], ["Te", "8j", 0.2431, 0.1761, 0.2578]], "relaxed_in": "r²SCAN+rVV10", "starting_structure": "a calculated one from the Alexandria database"}, "ground_state": {"method": "r²SCAN+rVV10", "program": "dft", "energy_above_hull_meV_per_atom": 31}, "notes_on_the_results": {"notes": ["By their coarse meshes of k-points, the list's energies can be several meV off.", "The moments on protactinium are the spins alone, without the orbital moment, which opposes the spin and is usually as large or larger. The real moments on protactinium, and their order, may be quite different, and in many such metals they vanish.", "The magnetic order is undecided, since the lowest states are too close to rank with confidence. One of them has opposed spins and no net moment, and the values are for another.", "This is the lowest state found from 20 collinear starts. The list's distances and energies, per Cr or Pa atom, are from rougher runs with fewer k-points, on the structure relaxed from parallel spins. With the full k-points, and relaxed only where that promised a gain, the best other state of short period (spins opposed in none of the Cr–Pa pairs at 4.10 Å, none of Cr–Cr at 4.11 Å, all at 7.31 Å and all of Pa–Pa at 7.31 Å) lies 6.6 meV per Cr or Pa atom higher. An order that turns over less often, as with two layers up and two down, or unevenly, as with one spin in four, lies closer to parallel spins, at +3.5 meV per Cr or Pa atom with the full k-points, but isn't counted as the best other state. The list leaves out further states, from +47 up.", "It is a half-metal, with its gap in the minority spin. DFT can miss strong correlation in the 5f bands of protactinium, so the real states at the Fermi level may be quite different."]}}